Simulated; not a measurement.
{"formula": "UIrGa", "space_group": "P-62m", "property": "plasma frequency and Fermi velocity", "method": {"name": "r²SCAN", "program": "The DFT code and BoltzTraP2 26.3.1", "known_error": "In our tests on 28 metals, its plasma frequencies missed the measured ones by 13% in the median and were mostly too high, most of all in the magnets Fe and FeSn, at 1.7 and 2.6 times the measured."}, "notes": ["BoltzTraP2 interpolated the bands from 724 irreducible k-points. The sums over the Fermi surface are at 300 K, without spin–orbit coupling, averaged over magnetic domains. The plasma frequency is Drude's, unscreened. All electrons are taken to have one mean free path λ, which isn't calculated. Correlations that make electrons heavier are left out.", "In reality an actinide's 5f bands are much changed by spin–orbit coupling and by correlation, which are left out, so these figures are only a rough guide wherever those bands reach the Fermi level.", "These are the figures of the magnetic order that is given, and can change much with that order.", "The remaining notes are on the crystal's structure and ground state.", "A partly filled 5f shell has several states in r²SCAN, and a calculation can end in one that is up to 0.1 eV per atom above the lowest, with another gap and another ranking of the magnetic orders. In our tests, r²SCAN's volumes for metals with moments on uranium ran from 4% too small to 7% too large.", "DFT can miss strong correlation in the 5f bands of uranium, so the real states at the Fermi level may be quite different.", "r²SCAN can give a metal moments that are too large, or that the real one lacks, and can choose the wrong order."], "caution": "The crystal's structure or ground state is in some doubt; see the notes after the results.", "structure": {"cell": {"a": 7.019, "c": 3.991}, "sites": [["U", "3f", 0.4216, 0, 0], ["Ir", "1a", 0, 0, 0], ["Ir", "2d", "1/3", "2/3", 0.5], ["Ga", "3g", 0.7604, 0, 0.5]], "relaxed_in": "r²SCAN", "starting_structure": "a calculated one from the Open Quantum Materials Database"}, "values": {"plasma_frequency_eV": 0.92, "rms_fermi_velocity_1e5_m_per_s": 1.16, "resistivity_times_mean_free_path_1e-16_ohm_m2": 77.2, "lowest_plasma_frequency_eV": 0.88, "highest_plasma_frequency_eV": 1.0, "resistivity_times_mean_free_path_along_best_axis_1e-16_ohm_m2": 59.4, "resistivity_times_mean_free_path_along_worst_axis_1e-16_ohm_m2": 90.8}, "ground_state": {"method": "r²SCAN", "program": "dft", "energy_above_hull_meV_per_atom": 0, "magnetic_order": "antiferromagnetic"}, "notes_on_the_results": {"notes": ["The plasma frequency is 0.88 eV in the ab plane and 1.00 along c, with a root mean square of 0.92. On their own k-mesh, these sums have 0.46 states per eV and atom at the Fermi level.", "The resistivity times λ is 90.8 × 10⁻¹⁶ Ω m² in the ab plane and 59.4 along c, with a harmonic mean of 77.2.", "The remaining notes are on the crystal's structure and ground state.", "The ground state's moments on uranium are the spins alone, without the orbital moments that spin–orbit coupling brings. The real moments on uranium, and their order, may be quite different, and in many such metals they vanish.", "In its magnetic order, a distortion shifts atoms by up to 0.02 Å, which is averaged out in the structure that is given."]}, "run_times": {"this_property": ["r²SCAN single point with band energies, 8 runs (18 atoms, 288 k-points, spin-polarised): from 3.3 min (bands at 48 k-points) to 9.2 min (bands at 362 k-points) on 16 vCPUs (AMD EPYC), summing to 50 min.", "BoltzTraP2, band interpolation and Boltzmann transport, 4 runs (18 atoms, 26 bands): from 5 s (48 irreducible k-points) to 12 s (724 irreducible k-points) on 4 vCPUs (AMD EPYC), summing to 31 s.", "Together these used 13 vCPU-hours."]}}